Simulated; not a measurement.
{"formula": "Y3Rh7Zn2", "space_group": "R-3m", "property": "plasma frequency and Fermi velocity", "method": {"name": "r²SCAN", "program": "The DFT code and BoltzTraP2 26.3.1", "known_error": "In our tests on 28 metals, its plasma frequencies missed the measured ones by 13% in the median and were mostly too high, most of all in the magnets Fe and FeSn, at 1.7 and 2.6 times the measured."}, "notes": ["BoltzTraP2 interpolated the bands from 2128 irreducible k-points. The sums over the Fermi surface are at 300 K, without spin–orbit coupling. The plasma frequency is Drude's, unscreened. All electrons are taken to have one mean free path λ, which isn't calculated. Correlations that make electrons heavier are left out."], "structure": {"cell": {"a": 5.347, "c": 24.724}, "sites": [["Y", "3a", 0, 0, 0], ["Y", "6c", 0, 0, 0.1404], ["Rh", "3b", 0, 0, 0.5], ["Rh", "18h", 0.1648, 0.8352, 0.2509], ["Zn", "6c", 0, 0, 0.3345]], "relaxed_in": "r²SCAN", "starting_structure": "a calculated one from the Alexandria database"}, "values": {"plasma_frequency_eV": 2.3, "rms_fermi_velocity_1e5_m_per_s": 2.28, "resistivity_times_mean_free_path_1e-16_ohm_m2": 23.9, "lowest_plasma_frequency_eV": 1.98, "highest_plasma_frequency_eV": 2.44, "resistivity_times_mean_free_path_along_best_axis_1e-16_ohm_m2": 20.9, "resistivity_times_mean_free_path_along_worst_axis_1e-16_ohm_m2": 33.7}, "ground_state": {"method": "r²SCAN", "program": "dft", "energy_above_hull_meV_per_atom": 10, "magnetic_order": "none"}, "notes_on_the_results": {"notes": ["The plasma frequency is 2.44 eV in the ab plane and 1.98 along c, with a root mean square of 2.30. On their own k-mesh, these sums have 0.66 states per eV and atom at the Fermi level.", "The resistivity times λ is 20.9 × 10⁻¹⁶ Ω m² in the ab plane and 33.7 along c, with a harmonic mean of 23.9."]}, "run_times": {"this_property": ["r²SCAN single point with band energies (12 atoms, 256 k-points, bands at 48 k-points): 22 s on 4 vCPUs (AMD EPYC).", "r²SCAN single point with band energies, 9 runs (12 atoms, 256 k-points): from 10 s (bands at 132 k-points) to 41 s (bands at 1,064 k-points) on 16 vCPUs (AMD EPYC), summing to 3.8 min.", "BoltzTraP2, band interpolation and Boltzmann transport, 5 runs (12 atoms, 7 bands): from 3 s (48 irreducible k-points) to 27 s (2,128 irreducible k-points) on 4 vCPUs (AMD EPYC), summing to 42 s.", "Together these used 65 vCPU-minutes."]}}